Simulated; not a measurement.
{"material": "amorphous SiO₂/largely crystalline HfO₂ with an oxide layer of 75% Ag and 25% Ti", "family": "dipole layers between amorphous silica and largely crystalline hafnia", "design": {"dopant": "Ag", "codopant": "Ti", "share": 25}, "added_cations_1e14_per_cm2": {"Ag": 5.44, "Ti": 1.81}, "method": "Learned potentials made this structure. NEP89 quenched the two films, and PET-MAD relaxed them, and then, with every mass set to 25 u, melted the middle of the stack at 5000 K, held it at 3200 K for 4.5 ps, cooled it to 1400 K in 9 ps and then to 100 K, and relaxed it. r²SCAN at 500 eV (PAW, Γ point, dipole correction) then relaxed it for up to 12 steps, towards 0.12 eV/Å. Atoms tagged 0 stayed where the potentials put them, and those tagged 2 moved as one body. The undoped stacks' and crystalline oxides' values were calculated beforehand in the DFT code, with the same PAW files. A threshold shift is the vacuum step of a blank, which is the same stack with a layer of HfO₂, less this stack's.", "check_against_measurements": "This method missed its check: for six elements, differences between mean shifts were 0.32 V off, where 0.25 was allowed and predicting no change gives 0.44. That supports a large change's direction, and not its size. The other quantities are unchecked. No measured shift was compared for Ag. Measured with Ti alone, in other stacks: about +0.25 V for 1 nm of its oxide (Maeng et al., Applied Physics Letters 96, 082905, 2010).", "limits": "There is no silicon channel, gate metal or fixed charge, and the layer was put at the interface by hand. The potentials have no explicit long-range electrostatics. PET-MAD's energies favour large dipoles more than r²SCAN's do, so it probably exaggerates differences between layers. The slab's free faces can set its gap. The melt's height is fixed by an assumed volume for each oxide, which the added thickness mostly repeats.", "note": "This is one small glass. Its step scatters from glass to glass by 0.6 to 1.2 V, depending on the layer, so only the mean of many is a prediction. A state's shares are as the DFT code divides it among the atoms, and another division would give other shares.", "zero_of_the_shifts": "The blank only adds HfO₂ to HfO₂, which should shift nothing, yet its vacuum step lies 0.26 ± 0.05 V from that of the stack with no layer, for an unknown cause. So the zero of these shifts is unsure by about that much, and those from the blank were mostly more negative than the measured ones.", "threshold_shift_of_all_cells_V": {"mean": -0.882, "standard_error": 0.079, "cells": 122, "mean_from_the_stack_with_no_layer": -0.603}, "r2SCAN": {"vacuum_step_hafnia_less_silica_eV": 0.485, "slab_gap_eV": 2.299, "highest_filled_state_shares": {"Si": 0.0, "O": 0.4, "Hf": 0.03, "Ag": 0.56, "Ti": 0.01}, "lowest_empty_state_shares": {"Si": 0.0, "O": 0.19, "Hf": 0.04, "Ag": 0.0, "Ti": 0.77}, "threshold_shift_V": -2.179, "largest_force_left_eV_per_angstrom": 0.114, "dopants": {"Ag": {"effective_coordination_number": 3.37, "oxygen_bond_angstrom": 2.338, "share_of_its_oxygens_on_Si": 0.43, "share_of_its_oxygens_on_Hf": 0.65}, "Ti": {"effective_coordination_number": 4.29, "oxygen_bond_angstrom": 1.883, "share_of_its_oxygens_on_Si": 0.2, "share_of_its_oxygens_on_Hf": 0.8}}, "Si_O_Si_bridges": 43, "oxygens_on_one_Si": 10, "O_O_bonds": 0}, "structure_from_the_learned_potentials": {"cell_angstrom": [10.5, 10.5, 29.0], "elements": "Si O O O O O Si O O O O O Si Si O Si O O O Si O O O Si O Si Si Si O O Si Si O Si Si Si O O O Si Si O Si O O Si O O O O O Si O Si O O O O Si O Si O Si O O O O O O O O O O O O O O O Hf Hf O O O O O Hf Hf Hf Hf O O O O O O O Hf O Hf Hf O Hf O Hf Hf O O O O O Hf O O O O O O Hf O O O Hf O O Hf Hf O Hf O O Hf O Hf Hf O Hf O O O O O O Hf Hf O Ag Ag O Ti Ag O Ti Ag Ag Ag O O O O", "tags": "110111110011111110000100100001110110001000001000001010101010001011100111111222121221212111212211212222212221112112122112121111122212212211122211111111111111111", "positions_angstrom": [[9.761, 1.678, 12.078], [1.609, 4.716, 13.001], [5.498, 1.942, 8.043], [4.883, 6.019, 16.033], [10.418, 2.847, 12.948], [3.7, 8.08, 10.022], [2.585, 6.95, 9.686], [3.183, 1.591, 15.066], [8.62, 5.064, 6.943], [3.021, 6.167, 8.249], [4.775, 10.15, 11.287], [7.345, 4.2, 11.339], [4.992, 8.647, 10.796], [6.874, 2.831, 12.073], [7.86, 6.769, 11.766], [0.04, 4.47, 13.108], [5.525, 7.806, 12.048], [2.45, 4.68, 6.04], [6.457, 4.384, 8.272], [3.416, 8.642, 6.504], [3.221, 0.674, 7.683], [8.336, 5.731, 9.465], [1.993, 8.897, 7.3], [6.089, 3.212, 7.22], [9.958, 4.973, 14.54], [8.752, 9.887, 7.565], [2.376, 6.126, 6.734], [6.188, 8.374, 8.055], [5.011, 3.895, 6.217], [3.614, 1.599, 10.12], [2.975, 5.258, 12.312], [4.575, 1.249, 11.388], [9.232, 0.253, 6.266], [8.373, 5.428, 11.08], [3.721, 5.365, 15.038], [0.744, 7.982, 7.826], [3.233, 3.182, 8.036], [9.786, 8.64, 7.738], [1.126, 7.614, 9.354], [7.53, 5.58, 8.059], [8.826, 3.444, 6.844], [0.48, 1.343, 7.883], [0.002, 1.269, 6.323], [3.533, 9.895, 5.474], [2.417, 6.142, 11.038], [3.462, 3.5, 6.436], [7.404, 2.807, 6.373], [4.726, 8.61, 7.437], [8.807, 0.345, 8.884], [3.287, 2.171, 5.529], [5.606, 1.493, 15.264], [3.953, 1.818, 8.584], [10.11, 0.267, 12.773], [2.821, 0.724, 6.076], [3.589, 6.115, 13.598], [9.991, 2.781, 5.916], [5.956, 2.002, 11.019], [9.069, 2.975, 8.386], [6.99, 7.66, 12.788], [6.768, 6.92, 7.637], [9.789, 1.638, 8.943], [0.836, 6.633, 6.896], [4.585, 2.327, 14.296], [7.237, 9.408, 7.391], [7.774, 9.094, 12.83], [10.205, 1.786, 10.487], [3.983, 4.192, 11.749], [3.229, 7.18, 5.823], [1.272, 0.677, 5.562], [9.793, 5.065, 11.755], [6.154, 3.066, 13.476], [6.184, 8.624, 9.647], [3.367, 5.112, 19.795], [8.209, 5.449, 19.819], [0.816, 1.98, 18.566], [10.087, 5.33, 23.477], [2.03, 5.335, 23.516], [7.598, 3.587, 21.708], [4.327, 5.236, 18.056], [0.882, 0.08, 23.097], [0.772, 9.479, 18.822], [10.124, 3.579, 21.52], [2.031, 8.829, 23.516], [9.292, 4.045, 17.414], [4.831, 5.341, 23.458], [9.759, 1.941, 16.899], [3.462, 8.834, 21.982], [1.919, 3.532, 19.448], [0.438, 5.191, 16.567], [5.143, 7.125, 18.442], [4.833, 1.841, 23.46], [6.22, 9.019, 19.777], [10.124, 7.081, 21.52], [4.873, 7.086, 21.5], [8.715, 1.064, 15.241], [8.608, 8.673, 19.865], [8.715, 5.337, 22.004], [7.686, 2.231, 17.278], [8.714, 1.837, 22.004], [0.882, 7.082, 23.099], [7.6, 7.089, 21.709], [6.123, 0.089, 23.092], [4.832, 8.839, 23.456], [2.285, 1.764, 16.776], [0.883, 3.581, 23.099], [2.344, 0.081, 21.698], [4.872, 3.584, 21.504], [0.972, 4.956, 18.496], [7.443, 9.339, 15.395], [6.029, 4.358, 18.424], [6.124, 3.588, 23.091], [3.208, 3.364, 17.806], [3.143, 0.201, 17.942], [7.272, 5.339, 23.521], [2.968, 1.773, 19.987], [2.346, 3.584, 21.702], [10.087, 8.838, 23.476], [10.278, 9.115, 17.088], [6.032, 0.466, 18.309], [2.034, 1.831, 23.516], [8.291, 1.909, 19.855], [6.124, 7.089, 23.089], [8.747, 10.37, 17.703], [5.216, 9.177, 16.555], [6.344, 7.623, 16.064], [7.152, 7.202, 19.414], [0.693, 0.4, 16.494], [3.463, 1.834, 21.984], [7.274, 1.84, 23.526], [7.596, 0.091, 21.71], [7.896, 3.682, 18.808], [7.272, 8.84, 23.522], [3.462, 5.336, 21.984], [7.696, 10.471, 19.442], [2.343, 7.084, 21.697], [8.714, 8.84, 22.003], [7.655, 7.337, 17.503], [8.155, 1.83, 12.166], [0.101, 7.141, 17.002], [4.871, 0.087, 21.503], [10.092, 1.831, 23.473], [10.122, 0.078, 21.517], [4.701, 9.293, 18.488], [6.855, 0.564, 16.354], [0.778, 3.028, 16.104], [8.034, 9.959, 10.844], [7.804, 4.158, 14.679], [10.074, 9.004, 15.017], [2.072, 0.034, 19.484], [0.592, 7.036, 19.482], [4.087, 1.619, 12.852], [8.884, 9.96, 14.224], [1.544, 0.816, 13.835], [5.195, 2.322, 19.432], [4.982, 4.594, 9.977], [4.164, 3.833, 14.792], [3.21, 9.067, 19.856], [2.428, 5.459, 16.033], [6.818, 6.966, 14.217]]}, "structure_after_r2SCAN": {"cell_angstrom": [10.5, 10.5, 29.0], "elements": "Si O O O O O Si O O O O O Si Si O Si O O O Si O O O Si O Si Si Si O O Si Si O Si Si Si O O O Si Si O Si O O Si O O O O O Si O Si O O O O Si O Si O Si O O O O O O O O O O O O O O O Hf Hf O O O O O Hf Hf Hf Hf O O O O O O O Hf O Hf Hf O Hf O Hf Hf O O O O O Hf O O O O O O Hf O O O Hf O O Hf Hf O Hf O O Hf O Hf Hf O Hf O O O O O O Hf Hf O Ag Ag O Ti Ag O Ti Ag Ag Ag O O O O", "tags": "110111110011111110000100100001110110001000001000001010101010001011100111111222121221212111212211212222212221112112122112121111122212212211122211111111111111111", "positions_angstrom": [[9.768, 1.543, 12.035], [1.61, 4.486, 12.902], [5.498, 1.942, 8.043], [4.958, 5.808, 15.884], [10.333, 2.702, 12.972], [3.678, 8.028, 10.023], [2.558, 6.912, 9.69], [3.163, 1.379, 14.991], [8.62, 5.064, 6.943], [3.021, 6.167, 8.249], [4.756, 10.068, 11.294], [7.405, 4.034, 11.226], [4.977, 8.575, 10.791], [6.908, 2.692, 12.006], [7.827, 6.615, 11.714], [0.032, 4.318, 13.061], [5.487, 7.671, 12.002], [2.45, 4.68, 6.04], [6.457, 4.384, 8.272], [3.416, 8.642, 6.504], [3.221, 0.674, 7.683], [8.368, 5.686, 9.44], [1.993, 8.897, 7.3], [6.089, 3.212, 7.22], [9.979, 4.866, 14.476], [8.752, 9.887, 7.565], [2.376, 6.126, 6.734], [6.188, 8.374, 8.055], [5.011, 3.895, 6.217], [3.596, 1.532, 10.097], [2.934, 5.144, 12.254], [4.575, 1.168, 11.34], [9.232, 0.253, 6.266], [8.395, 5.301, 11.038], [3.747, 5.184, 14.97], [0.744, 7.982, 7.826], [3.233, 3.182, 8.036], [9.786, 8.64, 7.738], [1.114, 7.6, 9.351], [7.53, 5.58, 8.059], [8.826, 3.444, 6.844], [0.48, 1.343, 7.883], [0.002, 1.269, 6.323], [3.533, 9.895, 5.474], [2.367, 6.077, 11.022], [3.462, 3.5, 6.436], [7.404, 2.807, 6.373], [4.726, 8.61, 7.437], [8.807, 0.345, 8.884], [3.287, 2.171, 5.529], [5.608, 1.252, 15.088], [3.953, 1.818, 8.584], [10.115, 0.09, 12.623], [2.821, 0.724, 6.076], [3.506, 5.973, 13.569], [9.991, 2.781, 5.916], [5.951, 1.906, 10.949], [9.069, 2.975, 8.386], [6.959, 7.506, 12.729], [6.768, 6.92, 7.637], [9.789, 1.638, 8.943], [0.836, 6.633, 6.896], [4.521, 2.123, 14.251], [7.237, 9.408, 7.391], [7.723, 8.945, 12.747], [10.259, 1.768, 10.467], [3.988, 4.143, 11.653], [3.229, 7.18, 5.823], [1.272, 0.677, 5.562], [9.814, 4.94, 11.705], [6.224, 2.95, 13.413], [6.171, 8.59, 9.646], [3.306, 4.912, 19.644], [8.147, 5.214, 19.663], [0.746, 1.792, 18.422], [10.063, 5.099, 23.313], [2.006, 5.105, 23.352], [7.574, 3.357, 21.544], [4.196, 5.041, 17.88], [0.858, -0.151, 22.933], [0.73, 9.288, 18.638], [10.1, 3.349, 21.356], [2.007, 8.598, 23.352], [9.221, 3.882, 17.241], [4.808, 5.111, 23.294], [9.72, 1.755, 16.788], [3.438, 8.604, 21.818], [1.855, 3.303, 19.354], [0.412, 4.987, 16.483], [5.119, 6.942, 18.229], [4.809, 1.61, 23.296], [6.174, 8.803, 19.621], [10.1, 6.851, 21.356], [4.849, 6.856, 21.336], [8.71, 0.857, 15.086], [8.566, 8.457, 19.705], [8.691, 5.107, 21.84], [7.626, 2.064, 17.065], [8.691, 1.607, 21.84], [0.858, 6.852, 22.935], [7.576, 6.859, 21.545], [6.099, -0.141, 22.928], [4.808, 8.608, 23.292], [2.235, 1.558, 16.687], [0.86, 3.35, 22.935], [2.32, -0.149, 21.534], [4.848, 3.354, 21.34], [0.912, 4.715, 18.388], [7.539, 9.096, 15.33], [5.927, 4.17, 18.243], [6.101, 3.358, 22.927], [3.161, 3.121, 17.706], [3.106, -0.03, 17.792], [7.248, 5.108, 23.357], [2.902, 1.531, 19.827], [2.323, 3.354, 21.538], [10.063, 8.607, 23.312], [10.211, 8.916, 16.932], [6.005, 0.269, 18.16], [2.01, 1.6, 23.352], [8.245, 1.711, 19.664], [6.101, 6.858, 22.925], [8.695, 10.209, 17.564], [5.269, 9.011, 16.398], [6.354, 7.402, 15.993], [7.102, 6.979, 19.29], [0.644, 0.209, 16.359], [3.44, 1.603, 21.82], [7.251, 1.61, 23.362], [7.572, -0.14, 21.546], [7.788, 3.485, 18.629], [7.248, 8.61, 23.358], [3.439, 5.106, 21.82], [7.648, 10.256, 19.314], [2.32, 6.854, 21.533], [8.69, 8.609, 21.839], [7.689, 7.109, 17.401], [8.154, 1.643, 12.04], [0.136, 6.957, 16.84], [4.847, -0.143, 21.339], [10.068, 1.6, 23.309], [10.099, -0.153, 21.353], [4.676, 9.085, 18.328], [6.843, 0.33, 16.218], [0.749, 2.846, 15.985], [8.135, 9.809, 10.803], [7.86, 3.787, 14.801], [10.156, 8.836, 14.846], [2.049, -0.215, 19.35], [0.528, 6.853, 19.298], [4.049, 1.574, 12.766], [8.889, 9.757, 14.119], [1.492, 0.449, 13.849], [5.132, 2.118, 19.21], [5.088, 4.587, 10.004], [4.136, 3.646, 14.688], [3.178, 8.822, 19.69], [2.551, 5.262, 16.104], [6.81, 6.789, 14.136]]}, "run_times": ["melt and quench of 2 cells with the learned potential PET-MAD, 64 runs (159 atoms): 2,038 to 5,096 s each on 4 vCPUs (AMD EPYC, Intel Xeon).", "r²SCAN relaxation, 122 runs (159 atoms): 91 to 1,051 s each on 16 vCPUs (AMD EPYC, Intel Xeon).", "HSE06 single point, 4 runs (159 atoms): 439 to 852 s each on 16 vCPUs (AMD EPYC, Intel Xeon)."]}